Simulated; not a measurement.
{"formula": "TaNiTe5", "space_group": "Cmcm", "property": "Seebeck coefficient against doping and temperature", "of": {"carriers": "holes"}, "method": {"name": "Boltzmann equation at a constant relaxation time, on HSE06's bands with spin–orbit coupling, as our own script fitted them to its levels and r²SCAN's", "program": "The DFT code and BoltzTraP2 26.3.1", "known_error": "In our tests on five undoped semimetals at 300 K, it had the wrong sign in two, and missed the measured coefficients by 8 to 79 μV/K, while it gave another, Fe₂VAl, a false gap of about 1 eV. In later tests with the DFT code on ScAs and WSi₂, whose bands overlap by over 1 eV, it had the right signs, and missed their small coefficients by up to 7 μV/K. Our only test on a doped crystal whose bands overlap by over 0.1 eV in r²SCAN was Cu₃SbSe₄, which is really a semiconductor, and there it missed measured coefficients by up to 370 μV/K. Our checks add no k-points between the lines that a note describes, so a value can occasionally be off by several times what they show, above all where many bands cross near an edge, as in a supercell."}, "notes": ["Each mass is that of one parabolic band with as many holes and the same conductivity or Seebeck coefficient. Those are of the holes alone, and count the undoped crystal's own among them. The Seebeck mass is null where no such band was found.", "The values without an axis are for grains of all orientations side by side.", "While one sign of carrier conducts, the coefficient depends on how the relaxation time changes with energy, and not on its length. The second set of values has scattering in proportion to the density of states, which in doped crystals missed measurements by more, nearly always falling short, and sometimes had the wrong sign. Among undoped semimetals it had the measured sign in CoSi, NbP, NbAs, TaAs and ScAs, but on r²SCAN's bands not in Fe₂VAl.", "Doping only moves the Fermi level in the static crystal's bands, which is crude at 10²¹ per cm³. Phonon drag and polarons are left out, and whether the crystal can be so doped or so heated isn't calculated."], "caution": "Some of these results are doubtful; see the notes after them.", "values": {"net_doping_per_cm3": [1e+18, 1e+19, 1e+20, 1e+21], "seebeck_coefficient_microvolt_per_K": {"300 K": [-1, -1, -1, -2], "600 K": [-3, -3, -3, -4], "900 K": [-5, -5, -5, -5]}, "seebeck_coefficient_with_scattering_by_density_of_states_microvolt_per_K": {"300 K": [-2, -2, -3, -11], "600 K": [2, 2, 0, -19], "900 K": [-1, -1, -3, -20]}, "seebeck_coefficient_by_axis_microvolt_per_K": {"a": {"300 K": [1, 1, 1, -3], "600 K": [2, 2, 2, -4], "900 K": [4, 4, 3, -2]}, "b": {"300 K": [15, 15, 15, 12], "600 K": [23, 23, 24, 24], "900 K": [29, 29, 30, 32]}, "c": {"300 K": [-11, -11, -11, -6], "600 K": [-24, -24, -23, -15], "900 K": [-36, -36, -35, -25]}}, "conductivity_over_relaxation_time_1e18_per_ohm_m_s": {"300 K": [170, 170, 170, 160], "600 K": [170, 170, 170, 160], "900 K": [170, 170, 170, 160]}, "conductivity_over_relaxation_time_by_axis_1e18_per_ohm_m_s": {"a": {"300 K": [350, 350, 350, 340], "600 K": [340, 340, 340, 340], "900 K": [340, 340, 340, 340]}, "b": {"300 K": [28, 28, 29, 35], "600 K": [29, 29, 29, 35], "900 K": [30, 30, 30, 35]}, "c": {"300 K": [130, 130, 130, 110], "600 K": [130, 130, 130, 110], "900 K": [140, 140, 130, 120]}}, "undoped_seebeck_coefficient_microvolt_per_K": {"300 K": -1, "600 K": -3, "900 K": -5}, "undoped_seebeck_coefficient_with_scattering_by_density_of_states_microvolt_per_K": {"300 K": -2, "600 K": 2, "900 K": -1}, "undoped_seebeck_coefficient_by_axis_microvolt_per_K": {"a": {"300 K": 1, "600 K": 2, "900 K": 4}, "b": {"300 K": 15, "600 K": 23, "900 K": 29}, "c": {"300 K": -11, "600 K": -24, "900 K": -36}}, "undoped_conductivity_over_relaxation_time_1e18_per_ohm_m_s": {"300 K": 170, "600 K": 170, "900 K": 170}, "undoped_conductivity_over_relaxation_time_by_axis_1e18_per_ohm_m_s": {"a": {"300 K": 350, "600 K": 340, "900 K": 340}, "b": {"300 K": 28, "600 K": 29, "900 K": 30}, "c": {"300 K": 130, "600 K": 130, "900 K": 140}}, "undoped_carriers_of_each_sign_per_cm3": {"300 K": 2.9e+21, "600 K": 2.9e+21, "900 K": 3e+21}, "fermi_level_below_the_valence_band_top_eV": {"300 K": [1.03, 1.03, 1.04, 1.15], "600 K": [1.03, 1.03, 1.04, 1.15], "900 K": [1.03, 1.03, 1.04, 1.14]}, "conductivity_mass_in_electron_masses": {"300 K": [0.68, 0.68, 0.69, 0.87], "600 K": [0.7, 0.7, 0.71, 0.88], "900 K": [0.73, 0.73, 0.75, 0.9]}, "seebeck_mass_in_electron_masses": {"300 K": [null, null, null, null], "600 K": [null, null, null, null], "900 K": [0.14, 0.14, 0.12, null]}, "overlap_of_these_bands_eV": 2.39}, "structure": {"cell": {"a": 3.682, "b": 13.438, "c": 15.102}, "sites": [["Ni", "4a", 0, 0, 0], ["Ta", "4c", 0, 0.4884, 0.25], ["Te", "4c", 0, 0.8298, 0.25], ["Te", "8f", 0, 0.0993, 0.1446], ["Te", "8f", 0, 0.3957, 0.0741]], "relaxed_in": "r²SCAN+rVV10", "starting_structure": "a calculated one from the Materials Project"}, "ground_state": {"method": "r²SCAN+rVV10", "program": "dft", "energy_above_hull_meV_per_atom": 0, "magnetic_order": "none"}, "notes_on_the_results": {"notes": ["The bands are r²SCAN's, corrected by a fit to HSE06's own levels at 48 k-points. Near the edges the fit misses a point that is left out of it by about 18 meV, on average.", "The bands have an overlap of 2.39 eV, against an overlap of 2.04 eV in r²SCAN with spin–orbit coupling. A narrow gap or an overlap can change much with the method, and these results with it. HSE06 was made self-consistent on a thin k-mesh, which can widen a narrow gap by about 0.05 eV.", "The sums count the calculated bands' states within 1.2 eV of the band edges, with BoltzTraP2's limit on the Fermi function's argument (fd._FD_XMAX) set to 60. For the second set, our script finds the mean squared velocity at each energy in bins of 0.005 meV, on up to eight randomly shifted k-meshes.", "BoltzTraP2 interpolated the bands from 2,611 k-points that symmetry leaves distinct, and misses further points in and around the overlap by about 3 meV. The crystal's lattice planes lie up to 15.1 Å apart, so each k-point near a band edge was put on a line of 12 across the zone, at right angles to those planes. As a check, the sums were repeated with lines of half as many, and with a Fourier series that is smoother from one line to the next, and on a coarser mesh of the interpolated bands, each time with other random shifts. That changes the given tables of Seebeck coefficients and conductivities by 1% or less, with a coefficient's size taken as at least 86 μV/K and at most 500.", "If the real crystal has a gap, even HSE06 may leave it too narrow or closed, since the structure was relaxed without one, which can move the bonds that set it.", "The undoped crystal's own electrons and holes change the coefficient by 10 μV/K or more up to 10²¹ per cm³ at 300 K, up to 10²¹ at 600 K and up to 10²¹ at 900 K, and the second set's often at heavier doping and lower temperature too. Those values, of which some even have their sign reversed, hang on the overlap, and on giving electrons and holes the same relaxation time.", "The undoped values hang on the overlap, and the coefficient above all on the assumption that electrons and holes have the same relaxation time. At 600 K the two sets disagree even in its sign, so the bands alone don't settle it.", "No doping that was calculated gives the coefficient the carriers' own sign, so they have no power factor."]}, "run_times": {"this_property": ["r²SCAN single point (14 atoms, 24 k-points): 13 s on 4 vCPUs (AMD EPYC).", "r²SCAN single point (14 atoms, 324 k-points): 16 s on 16 vCPUs (AMD EPYC).", "r²SCAN single point with band energies (14 atoms, 225 k-points, bands at 124 k-points): 22 s on 16 vCPUs (AMD EPYC).", "r²SCAN+SOC single point with band energies, 17 runs (14 atoms, 160 k-points): from 42 s (bands at 6 k-points) to 2.3 min (bands at 66 k-points) on 16 vCPUs, summing to 25 min.", "Gaussian-process model of a hybrid's correction to the bands, 4 runs: 2 s each on 4 vCPUs (AMD EPYC), summing to 8 s.", "HSE06+SOC single point with band energies, 7 runs (14 atoms, 12 k-points, bands at 6 k-points, light settings): 94 s to 2.2 min each on 32 vCPUs, summing to 13 min.", "r²SCAN+SOC single point with band energies, 27 runs (14 atoms, 160 k-points): from 74 s to 14 min (both of those: bands at 68 k-points) on 16 vCPUs (Intel Xeon), summing to 1.7 h.", "BoltzTraP2, band interpolation and Boltzmann transport, 3 runs (14 atoms, 30 bands): from 3.7 min (2,152 irreducible k-points) to 4.8 min (2,611 irreducible k-points) on 16 vCPUs (AMD EPYC), summing to 13 min.", "BoltzTraP2, band interpolation and Boltzmann transport (14 atoms, 30 bands, 2,611 irreducible k-points): 2.4 min on 4 vCPUs (AMD EPYC).", "Together these used 45 vCPU-hours."]}}